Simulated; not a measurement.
{"formula": "NdAlGe", "space_group": "I4_1md", "property": "relaxed structure and ground state", "method": {"name": "rVV10", "program": "VASP 6.6.1", "in_general": "The crystal is relaxed with density functional theory in VASP, a plane-wave PAW code, using rVV10, a nonlocal van der Waals functional, with spin. DFT starts from a learned potential's guess (PET-MAD or PET-OMat) where that lies near the starting structure, and from the starting structure too where the guess goes far. A few collinear magnetic orders are tried wherever a moment survives, and the relaxation keeps the starting symmetry unless such an order lowers it. All this is at 0 K, for perfectly ordered crystals, without zero-point energy, spin–orbit coupling or a Hubbard U. VASP gives the energies, forces and stresses, and our own optimiser moves the atoms and the cell, with the stress corrected for the finite cutoff.", "caveats": ["Holding 4f in the core can leave false steps in formation energy against La and Lu, which keep it in the valence. We haven't measured them in rVV10. A frozen 4f shell overstates the lanthanides' contraction. In our r²SCAN tests against measured cells, insulators' volumes were typically 2% too large with Pr or Nd and 1 to 2% too small with Dy to Tm, against 0.5% too large with Y, La or Lu.", "Our PAW files hold the 4f electrons of Nd in the core, as those of a trivalent ion, so its 4f moments and levels are left out unless a method treats that shell by name."]}, "notes": ["Nd is calculated as trivalent, with its 4f electrons held in the core, so their moment and levels are left out.", "Holding 4f in the core can leave false steps in formation energy against La and Lu, which keep it in the valence. We haven't measured them in rVV10. A frozen 4f shell overstates the lanthanides' contraction. In our r²SCAN tests against measured cells, insulators' volumes were typically 2% too large with Pr or Nd and 1 to 2% too small with Dy to Tm, against 0.5% too large with Y, La or Lu."], "values": {"volume_Å3_per_atom": 22.84, "density_g_per_cm3": 5.91, "formation_energy_eV_per_atom": -0.629, "band_gap_eV": 0.0, "magnetic_order_without_4f_moments": "none"}, "structure": {"cell": {"a": 4.304, "c": 14.794}, "sites": [["Nd", "4a", 0, 0, 0], ["Al", "4a", 0, 0, 0.4162], ["Ge", "4a", 0, 0, 0.5826]], "relaxed_in": "rVV10", "starting_structure": "a calculated one from the Materials Project", "before_relaxation": {"space_group": "I4_1md", "cell": {"a": 4.268, "c": 14.655}, "sites": [["Nd", "4a", 0, 0, 0], ["Al", "4a", 0, 0, 0.416], ["Ge", "4a", 0, 0, 0.5821]]}}, "notes_on_the_results": {"notes": ["Relaxed NdAlGe: space group I4_1md, 6 atoms in the primitive cell, 22.84 Å³ per atom, 5.91 g/cm³", "Neighbours: Nd has 6 Al (2 at 3.27 and 4 at 3.29 Å) and 6 Ge at 3.28 Å. Al has 3 Ge (1 at 2.46 and 2 at 2.48 Å) and 6 Nd (2 at 3.27 and 4 at 3.29 Å). Ge has 3 Al (1 at 2.46 and 2 at 2.48 Å) and 6 Nd at 3.28 Å.", "Formation energy: −0.629 eV per atom, from double hcp Nd (space group P6_3/mmc), fcc Al (space group Fm-3m) and Ge (space group Fd-3m).", "Magnetism: no moments. No lower state came from starting with parallel spins. Nd's 4f moment is left out, since its 4f electrons are held in the core.", "Band gap (rVV10): none, as the valence and conduction bands overlap, by at least 0.23 eV. The density of states at the Fermi level, averaged over about 0.1 eV, is 0.09 per eV per atom."]}, "run_times": {"this_calculation": ["VASP, rVV10 single point, 4 runs (6 atoms): from 23 s (243 k-points, light settings) to 60 s (400 k-points) on 16 vCPUs, summing to 2.6 min.", "The learned potential PET-OMat, finite-difference Hessian to precondition DFT's relaxation, 2 runs (6 atoms): 7 to 11 s each on 4 vCPUs (Intel Xeon).", "VASP, rVV10 relaxation, 2 runs (6 atoms): 62 s (64 k-points, 3 steps) and 99 s (147 k-points, 4 steps) on 16 vCPUs.", "VASP, rVV10 single point with band energies (6 atoms, 400 k-points, bands at 477 k-points): 2.3 min on 16 vCPUs (AMD EPYC).", "Together these used 2.0 vCPU-hours."]}}